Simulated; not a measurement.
{"step": "BHOC(CH3)(CHC(CH3)(O))* → BOC(CH3)(CHC(CH3)(O))* + H*", "face": "Co(0001)", "about": "Part of a network of reactions for the thermal atomic layer deposition of Co on itself. The slab was cut from the crystal at rev-vdW-DF2's lattice (a = 2.478, c = 4.003 Å), and is 6.0 Å thick, with its lowest 50% of atoms held. It's a magnet in rev-vdW-DF2, with up to 1.7 μB on an atom, and the learned potentials that proposed its structures take no spin. In rev-vdW-DF2's tests of this slab with Cl, CO and an adatom, a finer k-mesh than the energies' moved an energy of adsorption by up to 0.02 eV (1.2%), a wider cell (where the site was the same) by 0.01 eV (0.7%), and more held layers by 0.02 eV (0.9%), where the percentages are of those energies' mean size. r²SCAN+rVV10 makes the clean slab a stronger magnet than rev-vdW-DF2 does (1.80 μB an atom against 1.67), and can stand apart on it: counted from CH₄ and H₂, it puts a C atom 0.67 eV higher, against at most 0.13 on the pure metals without spin.", "method": "Plane-wave PAW DFT in our DFT code. rev-vdW-DF2 made the structures and vibrations, from starts that learned potentials proposed, and r²SCAN+rVV10, optB88-vdW and RPBE are single points on those structures. optB88-vdW is close kin to rev-vdW-DF2, so their agreement shows little, and RPBE has no dispersion, so it binds large fragments too weakly. A star marks what is adsorbed. Each fragment is alone in its cell on a clean face, where a film that grows is crowded and rough. Energies are electronic, with no zero-point energy unless they say so. The slab is Co64, with its lowest 32 atoms held, in a cell of 0.85 nm² by 22.5 Å, with a dipole correction. Its k-mesh is 2×2 shifted for structures and 3×3 shifted for energies, which are extrapolated from a Gaussian smearing of 0.2 eV. Each energy had a search for lower electronic states. rev-vdW-DF2's also tested for a magnet, and the other methods have spin only where it found one. Wavenumbers are with the slab held still, so by the reduced mass the stretch of a bond to one of its atoms is too low, by up to about half where that atom is much the lighter. Reactants and products are each at their lowest found, and apart, from runs that aren't among those timed here. Atoms count as bonded within 1.22 times the sum of their covalent radii plus 0.1 Å, and hollows of different stacking aren't told apart.", "search": "The learned potential PET-MAD began 18 scans and 40 guesses with the bonds half made, and refined the lowest, which it also tried at 24 other places. Another learned potential climbed from 32 copies of the lowest tops. DFT tried 3 of the lowest paths, and a lower one may exist. Moves between sites and conformers are taken to be faster than the step. One calculator jumped between all these structures, which is the likely cause of any warning on its trajectory's energy.", "known_errors": ["Against 15 barriers of small molecules on Ru, Rh, Ir and NiAl, derived from measurements (three are those of functionals that match molecular beams, one of them RPBE), the mean absolute error was 0.41 eV (46% of the mean size) in rev-vdW-DF2, 0.50 (55%) in r²SCAN+rVV10, 0.35 (39%) in optB88-vdW and 0.16 (18%) in RPBE. On average rev-vdW-DF2 put the 7 from the gas 0.56 eV (77%) too low, the 5 splittings on the surface 0.29 eV (31%) too low and the 3 recombinations 0.28 eV (22%) too high. In rev-vdW-DF2, 29 differences between them of over 0.2 eV (0.87 on average) were 58% off, and 86% had the right sign. So rev-vdW-DF2 missed our pass mark (0.2 eV and 25%, with differences under 50% off and 85% right in sign). RPBE met it. Trends between faces are barely tested. No measured case had a halogen, a precursor or a large ligand, or was on Mo or a silicide.", "A random 162 steps were searched again on PET-MAD alone, about three times as hard and from another seed. In rev-vdW-DF2 its top was over 0.1 eV lower (about 14% of a typical barrier) in 24, and that much higher in 11. Only 10 of the lower ones were converged saddles that lead to the products, and those were at most 0.5 eV lower.", "As a test of the program alone, VASP made r²SCAN+rVV10 single points on the same structures for 1099 steps of smaller fragments without spin. Its barriers differed from our DFT code's by a mean 0.004 eV (0.6% of their mean size), and by at most 0.03."], "outcome": "The top is a saddle that was converged on DFT's forces, with a negative curvature along its mode. DFT relaxations from its two sides gave the structures before and after it. Those could stop at 0.05 eV/Å, so either may be a shelf and no true minimum.", "top_above_the_reactants_eV": {"rev-vdW-DF2": 0.33, "r²SCAN+rVV10": 0.57, "optB88-vdW": 0.34, "RPBE": 0.36, "range": "0.24 eV, 60% of their mean size (0.24 eV without RPBE)"}, "reaction_energy_eV": {"rev-vdW-DF2": 0.05, "r²SCAN+rVV10": 0.02, "optB88-vdW": 0.06, "RPBE": 0.05, "range": "0.04 eV, of values near zero (0.04 eV without RPBE)", "signs": "too near zero to tell"}, "rates": {"about": "By transition-state theory, at kT/h over the highest in free energy of the top and the two sides, with no tunnelling, diffusion or count of equivalent paths. Where two fragments meet, a constant is per site, and is to be multiplied by both coverages. The adsorbate's atoms vibrate harmonically on a rigid slab, with imaginary modes and those under 50 cm⁻¹ raised to that, which understates the entropy of what is loosely bound.", "°C": [200, 300, 400], "forward": {"rev-vdW-DF2_zero_point_change_to_the_top_eV": -0.1, "rev-vdW-DF2_prefactor_over_the_top_at_300_°C_per_s": "2.5e+13", "log10_rate_constant_per_s": {"rev-vdW-DF2": [10.9, 11.4, 11.8], "r²SCAN+rVV10": [8.2, 9.2, 9.9], "optB88-vdW": [10.7, 11.2, 11.6], "RPBE": [10.5, 11.1, 11.5], "range": [2.7, 2.2, 1.9], "range_without_RPBE": [2.7, 2.2, 1.9]}}, "backward": {"rev-vdW-DF2_zero_point_change_to_the_top_eV": -0.05, "rev-vdW-DF2_prefactor_over_the_top_at_300_°C_per_s": "1.7e+13", "log10_rate_constant_per_s": {"rev-vdW-DF2": [10.7, 11.2, 11.5], "r²SCAN+rVV10": [7.8, 8.8, 9.5], "optB88-vdW": [10.6, 11.1, 11.5], "RPBE": [10.3, 10.9, 11.3], "range": [2.9, 2.4, 2.0], "range_without_RPBE": [2.9, 2.4, 2.0]}}}, "in_rev-vdW-DF2": {"apart": {"BHOC(CH3)(CHC(CH3)(O))*": "B to 3 Co; H to 1 Co; C to 1 Co (×2); C to 2 Co; O to 2 Co", "BOC(CH3)(CHC(CH3)(O))*": "B to 3 Co; C to 1 Co (×2); C to 2 Co; O to 2 Co", "H*": "H to 3 Co"}, "along_the_path": {"before": {"eV_against_the_top_on_the_structures_mesh": -0.27, "parting_B1–H2_Å": 1.33, "bonded": "B to 3 Co; H to 1 Co; C to 1 Co (×2); C to 2 Co; O to 2 Co"}, "top": {"eV_against_the_top_on_the_structures_mesh": 0.0, "parting_B1–H2_Å": 1.92, "bonded": "B to 3 Co; H to 1 Co; C to 1 Co (×2); C to 2 Co; O to 2 Co"}, "after": {"eV_against_the_top_on_the_structures_mesh": -0.23, "parting_B1–H2_Å": 2.71, "bonded": "B to 3 Co; H to 3 Co; C to 1 Co (×2); C to 2 Co; O to 2 Co"}}, "at_the_top": {"bonds_to_the_slab_Å": {"B1–Co(s)": [1.91, 2.0, 2.08], "H2–Co(s)": [1.53], "C4–Co(s)": [2.03], "C9–Co(s)": [2.21, 2.31], "C11–Co(s)": [2.04], "O16–Co(s)": [1.98, 2.13]}, "own_bonds_Å": {"B1–O3": 1.36, "O3–C4": 1.45, "C4–C5": 1.51, "C4–C9": 1.46, "C9–C11": 1.46, "C11–C12": 1.51, "C11–O16": 1.36}, "bader_charge_e": -0.8, "bader_charges_e": {"B1": 0.83, "O3": -1.29, "C4": 0.32, "C5": 0.04, "C9": -0.15, "C11": 0.49, "C12": 0.03, "O16": -1.04}, "work_function_eV": {"clean": 5.21, "with_it": 4.35}, "d_band_centre_of_the_bonded_atoms_when_clean_eV": -1.39, "moment_of_the_cell_μB": {"clean": 106.89, "with_it": 103.79}, "largest_move_of_a_slab_atom_Å": 0.23, "wavenumbers_cm-1": "604i 86 104 136 160 182 189 207 222 237 256 280 302 316 351 400 427 447 473 536 613 728 821 872 924 977 991 998 1040 1142 1175 1220 1246 1343 1348 1357 1403 1407 1420 1426 1770 2905 2907 2961 2977 3014 3018 3021", "structure_Å": "B1 0.00 0.00 1.35; H2 1.90 -0.24 1.47; O3 -0.68 0.40 2.46; C4 -1.90 1.11 2.17; C5 -3.00 0.55 3.04; H6 -3.16 -0.52 2.81; H7 -2.70 0.63 4.10; H8 -3.94 1.09 2.89; C9 -1.83 2.56 2.03; H10 -2.69 3.09 2.46; C11 -0.61 3.36 2.00; C12 -0.47 4.53 2.94; H13 -0.18 4.16 3.93; H14 0.31 5.22 2.59; H15 -1.42 5.08 3.03; O16 0.55 2.74 1.65; Co(s) -1.21 -0.71 -0.07; Co(s) 1.31 -0.67 0.13; Co(s) 0.13 1.53 -0.05; Co(s) -2.37 1.43 0.22; Co(s) -1.23 3.64 0.07; Co(s) 1.33 3.62 0.06"}}, "run_times": ["a search for a fragment's poses with the learned potential PET-MAD (80 atoms): 713 s on 16 vCPUs (Intel Xeon).", "a search for a step's saddles with the learned potential PET-MAD (80 atoms): 1,075 s on 16 vCPUs (Intel Xeon).", "rev-vdW-DF2 search for a saddle and its ends in our DFT code, with the learned potential PET-MAD choosing the steps, 2 runs (80 atoms): 550 to 1,011 s each on 16 vCPUs (AMD EPYC).", "rev-vdW-DF2 relaxation of a slab in our DFT code (64 atoms): 82 s on 16 vCPUs (Intel Xeon).", "rev-vdW-DF2 single point on a slab in our DFT code, with a search for lower electronic states, 3 runs (64 to 80 atoms): 138 to 306 s each on 16 vCPUs (Intel Xeon).", "r²SCAN+rVV10 single point on a slab in our DFT code, with a search for lower electronic states, 2 runs (64 to 80 atoms): 241 to 309 s each on 16 vCPUs (AMD EPYC).", "optB88-vdW single point on a slab in our DFT code, with a search for lower electronic states, 2 runs (64 to 80 atoms): 264 to 277 s each on 16 vCPUs (AMD EPYC, Intel Xeon).", "RPBE single point on a slab in our DFT code, with a search for lower electronic states, 2 runs (64 to 80 atoms): 122 to 124 s each on 16 vCPUs (AMD EPYC).", "searches for saddles and their ends with a learned potential, and not DFT (80 atoms): 6 s on one shared H100.", "rev-vdW-DF2 force constants of an adsorbate by finite differences in our DFT code, 3 runs (80 atoms): 530 to 694 s each on 16 vCPUs (AMD EPYC, Intel Xeon)."]}